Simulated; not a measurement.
{"formula": "FeP2O6", "space_group": "C2/c", "property": "magnetic ordering temperature, exchange couplings and magnons", "method": {"name": "r²SCAN+U (U = 2.5 eV on Fe) fit to collinear orders' energies, with a classical Monte Carlo", "program": "The DFT code and UppASD 6.0.2", "known_error": "On oxides and fluorides with a U it was mostly too low, and came within a quarter of the measured ordering temperature for 7 of 9 in our first test but only 1 of 11 in a second, where it gave 0.1 to 2 times the measured one, and it was far too high for a ferromagnetic iodide."}, "notes": ["The couplings are from the energies of collinear orders, with the relaxed crystal held. 13 runs were made, in cells of up to 72 atoms. The k-meshes have 12 to 30 points.", "The magnons are from linear spin-wave theory without anisotropy.", "The Curie–Weiss temperature is much rougher than an ordering temperature, and can have the wrong sign where couplings compete.", "A coupling's neighbours are the number of such pairs that an atom of its first site has, on average.", "With the same couplings, quantum spins S would have mean-field and Curie–Weiss temperatures (S + 1)/S times as large as these classical ones.", "With a U the couplings and magnons may still be too strong. Classical spins order too low, which can hide that in the temperature.", "An element's sites are numbered as they come in the structure.", "The remaining notes are on the crystal's structure and ground state.", "In our tests on oxides, the gap in r²SCAN with a U missed measured ones by 0.5 eV on average, and was about as often too wide as too narrow.", "r²SCAN+U can choose the wrong magnetic order, or give one to a crystal that really has none."], "values": {"neel_temperature_K": 11, "mean_field_temperature_K": 17, "curie_weiss_temperature_K": 5.4, "model_keeps_the_order": true, "magnon_bandwidth_meV": 3.7, "fastest_magnon_speed_km_per_s": 0.5, "slowest_magnon_speed_km_per_s": 0.39, "mean_spins_with_what_they_induce_μB": {"Fe1": 4.0, "Fe2": 4.0}, "chief_couplings": [{"pair": "Fe1–Fe2", "distance_Å": 3.29, "neighbours": 2, "spins": "parallel", "J_meV": 1.44}, {"pair": "Fe1–Fe2", "distance_Å": 5.36, "neighbours": 2, "spins": "opposed", "J_meV": -0.24}, {"pair": "Fe2–Fe2", "distance_Å": 5.06, "neighbours": 2, "spins": "opposed", "J_meV": -0.03}, {"pair": "Fe1–Fe1", "distance_Å": 5.65, "neighbours": 2, "spins": "parallel", "J_meV": -0.04}, {"pair": "Fe1–Fe1", "distance_Å": 6.52, "neighbours": 4, "spins": "opposed", "J_meV": -0.48}]}, "structure": {"cell": {"a": 11.972, "b": 8.397, "c": 9.97, "beta": 118.84}, "sites": [["Fe", "4c", 0.25, 0.25, 0], ["Fe", "4e", 0, 0.5501, 0.25], ["P", "8f", 0.0108, 0.2352, 0.4779], ["P", "8f", 0.1942, 0.0056, 0.6974], ["O", "8f", 0.0371, 0.3744, 0.4083], ["O", "8f", 0.0452, 0.2591, 0.9166], ["O", "8f", 0.0777, 0.113, 0.1548], ["O", "8f", 0.1401, 0.1362, 0.5644], ["O", "8f", 0.2029, 0.4197, 0.8187], ["O", "8f", 0.2273, 0.077, 0.8471]], "relaxed_in": "r²SCAN+U (U = 2.5 eV on Fe)", "starting_structure": "a measured one from the Crystallography Open Database"}, "ground_state": {"method": "r²SCAN+U", "program": "dft", "energy_above_hull_meV_per_atom": 0, "magnetic_order": "antiferromagnetic"}, "notes_on_the_results": {"notes": ["They are fitted to E = −Σ J e·e over pairs of unit vectors, so a positive J favours parallel spins. There are 7 couplings, out to 7.0 Å, which take in those of longer bonds. Of the couplings, 2 are too small to tell from none, and taken as none. The fit misses the energies by 0.01 meV per spin, where those energies span 3.9 meV per spin.", "All of one atom's couplings add up to: Fe1 +5.19, Fe2 +3.42 meV. In such a sum each counts as positive where it favours this order. In the model, parallel spins lie 1.5 meV per spin above this order, with the structure held.", "In the model this order is stable against every small turn, so no spiral, canting or other order lies lower."]}, "run_times": {"this_property": ["r²SCAN+U single point, 13 runs (spin-polarised): from 15 s (36 atoms, 30 k-points) to 83 s (72 atoms, 18 k-points) on 16 vCPUs, summing to 9.4 min.", "UppASD, classical Heisenberg Monte Carlo temperature scan with the model's ground state and spin waves (8 spins and 32 couplings per cell, supercells of some thousands of spins): 17 s on 16 vCPUs (AMD EPYC).", "Together these used 2.6 vCPU-hours."]}}